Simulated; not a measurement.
{"formula": "MnAs", "space_group": "P6_3/mmc", "property": "phonon spectrum", "method": {"name": "harmonic phonons by finite displacements in r²SCAN", "program": "The DFT code for the forces and phonopy 4.13 for the interpolation, with our own scripts for the force constants and sums", "known_error": "In our tests on crystals that r²SCAN makes magnetic metals, the highest optical frequency at Γ, without any longitudinal shift, was typically 4% from the measured one and at worst 19% (12 crystals), but it gave a stable ferromagnet (hcp Co) a large imaginary mode in two programs."}, "notes": ["The force constants are from frozen waves at 8 distinct wavevectors, on a superlattice that is at least 11 Å across.", "The electrons are smeared by 0.15 eV, which weakens any anomaly that comes from the Fermi surface.", "The sums over the modes are given whether or not the crystal survives to each temperature, and leave out anharmonicity, thermal expansion, the electrons' part and the spins' part.", "The k-points can move a metal's low modes far: in our tests a denser mesh raised one by half in one metal, and made a large imaginary one real in another.", "An instability that the Fermi surface causes between the calculated wavevectors could be missed, as could a weak one to a uniform strain.", "The Debye temperature is that of a Debye spectrum with the same mean frequency, and can lie far from the usual one, which rests on the sound waves.", "The dispersion's lines are in the reciprocal axes of the conventional cell, and run from Γ up to the wave that doubles the primitive cell. A point with * is interpolated, which is least sure for the lowest branches, and can make a real mode imaginary.", "The remaining notes are on the crystal's structure and ground state.", "r²SCAN can give a metal moments that are too large, or that the real one lacks, and can choose the wrong order.", "r²SCAN's large moments on Mn made several metals' volumes over 5% too large in our tests."], "values": {"has_imaginary_modes": false, "highest_frequency_cm-1": 269, "optical_frequencies_at_gamma_cm-1": [141, 155, 155, 161, 161, 206, 234, 234, 269], "frequencies_at_zone_boundary_cm-1": {"M": [78, 85, 141, 148, 156, 157, 166, 167, 199, 215, 220, 264], "A": [89, 89, 89, 89, 110, 110, 209, 209, 209, 209, 224, 224], "L": [106, 106, 108, 108, 146, 146, 202, 202, 204, 204, 220, 220]}, "dispersion_cm-1": {"(ζ, 0, 0)": {"ζ = 0": [0, 0, 0, 141, 155, 155, 161, 161, 206, 234, 234, 269], "ζ = 1/8*": [30, 39, 55, 129, 157, 157, 161, 175, 203, 229, 231, 267], "ζ = 1/4": [56, 74, 105, 114, 158, 161, 163, 187, 199, 217, 224, 264], "ζ = 3/8*": [76, 84, 121, 141, 157, 160, 165, 173, 206, 211, 220, 263], "ζ = 1/2": [78, 85, 141, 148, 156, 157, 166, 167, 199, 215, 220, 264]}, "(ζ, ζ, 0)": {"ζ = 0": [0, 0, 0, 141, 155, 155, 161, 161, 206, 234, 234, 269], "ζ = 1/6*": [70, 83, 106, 115, 156, 161, 163, 192, 197, 214, 222, 263], "ζ = 1/4": [88, 99, 104, 143, 146, 157, 166, 190, 204, 206, 216, 260], "ζ = 1/3*": [87, 87, 132, 132, 141, 155, 171, 198, 198, 210, 210, 258], "ζ = 1/2": [78, 85, 141, 148, 156, 157, 166, 167, 199, 215, 220, 264]}, "(0, 0, ζ)": {"ζ = 0": [0, 0, 0, 141, 155, 155, 161, 161, 206, 234, 234, 269], "ζ = 1/8*": [24, 24, 29, 140, 142, 142, 172, 172, 207, 232, 232, 264], "ζ = 1/4*": [46, 46, 58, 126, 126, 137, 185, 185, 209, 227, 227, 252], "ζ = 3/8*": [68, 68, 86, 108, 108, 127, 198, 198, 215, 219, 219, 237], "ζ = 1/2": [89, 89, 89, 89, 110, 110, 209, 209, 209, 209, 224, 224]}}, "density_of_states": {"bin_width_cm-1": 20, "percent_of_modes": [0, 0, 1, 4, 12, 8, 6, 17, 5, 15, 18, 6, 4, 2]}, "mean_frequency_cm-1": 162, "mean_frequency_by_element_cm-1": {"Mn": 173, "As": 150}, "debye_temperature_of_the_mean_frequency_K": 311, "widest_gap_cm-1": 0, "zero_point_energy_meV_per_atom": 30.1, "vibrational_free_energy_meV_per_atom": {"50 K": 30, "100 K": 26, "200 K": 8, "298 K": -22, "600 K": -156, "1000 K": -394}, "vibrational_entropy_J_per_K_mol_atoms": {"50 K": 2.9, "100 K": 10.8, "200 K": 24.3, "298 K": 33.5, "600 K": 50.4, "1000 K": 63.0}, "isochoric_heat_capacity_J_per_K_mol_atoms": {"50 K": 6.8, "100 K": 16.1, "200 K": 22.1, "298 K": 23.6, "600 K": 24.6, "1000 K": 24.8}, "isochoric_specific_heat_at_298_K_J_per_g_K": 0.363, "mean_on_site_force_constant_N_per_m": {"Mn": 107, "As": 111}, "rms_displacement_along_one_axis_at_298_K_Å": {"Mn": 0.089, "As": 0.085}, "rms_displacement_along_one_axis_at_0_K_Å": {"Mn": 0.045, "As": 0.042}, "rms_displacement_by_axis_at_298_K_Å": {"Mn": {"c": 0.079, "perpendicular to c": 0.093}, "As": {"c": 0.094, "perpendicular to c": 0.081}}}, "measured": ["Measured: heat capacity 70.2 J/(mol K) (298.15 K).", "Measured: standard entropy 77.1 J/(mol K), or 38.5 J/(K·mol of atoms) (298.15 K).", "Measured: standard entropy 60 J/(mol K) (hexagonal, 298 K)."], "structure": {"cell": {"a": 3.748, "c": 5.707}, "sites": [["Mn", "2a", 0, 0, 0], ["As", "2c", "1/3", "2/3", 0.25]], "relaxed_in": "r²SCAN", "starting_structure": "a measured one from the Crystallography Open Database"}, "ground_state": {"method": "r²SCAN", "program": "dft", "energy_above_hull_meV_per_atom": 0, "magnetic_order": "ferromagnetic"}, "notes_on_the_results": {"notes": ["The zone's boundary is listed only where a wave doubles the cell. The softest mode there has 57% of its kinetic energy on As and 43% on Mn.", "The spectrum has no gap wider than 6 cm⁻¹.", "The forces are those of its calculated ferromagnetic order at 0 K."]}, "run_times": {"this_property": ["r²SCAN single point (4 atoms, 2,560 k-points, spin-polarised): 34 s on 4 vCPUs (Intel Xeon).", "r²SCAN single point, 18 runs (spin-polarised): from 28 s (4 atoms, 2,560 k-points) to 6.8 min (16 atoms, 640 k-points) on 16 vCPUs, summing to 51 min.", "phonopy, phonon spectrum and thermal properties from given force constants (4 atoms): 1 s on 4 vCPUs (AMD EPYC).", "phonopy, phonon density of states from given force constants (4 atoms): 2 s on 4 vCPUs (AMD EPYC).", "phonopy, phonon dispersion from given force constants (4 atoms): 2 s on 4 vCPUs (AMD EPYC).", "Together these used 14 vCPU-hours."]}}